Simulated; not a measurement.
{"step": "cyclo[CH(SiCl3)CHCHCHCH]* → (Cp)* + SiCl3*", "abbreviations": {"Cp": "cyclopentadienyl, C5H5"}, "face": "C54-TiSi₂(131)", "about": "Part of a network of reactions for the thermal atomic layer deposition of TiSi2 on itself. The slab was cut from the crystal at rev-vdW-DF2's lattice (a = 4.805, b = 8.267, c = 8.541 Å), and is 7.5 Å thick, with its lowest 50% of atoms held and Si and Ti outermost. In rev-vdW-DF2 its surface energy is 10% above that of the lowest face that was tried, (111), at chemical potentials midway between those of the film's equilibria with its two neighbouring solids. In rev-vdW-DF2's tests of this slab with Cl, CO and an adatom, a finer k-mesh than the energies' moved an energy of adsorption by up to 0.01 eV (0.8%), a wider cell (where the site was the same) by 0.008 eV (0.5%), and more held layers by 0.01 eV (0.7%), where the percentages are of those energies' mean size. By rev-vdW-DF2's static energies this ending would take up more Si even at the film's Si-poor limit, so a lone fragment here binds to a face that would probably be partly covered. The film is taken to be this form of the crystal, though it may grow in another, or be amorphous.", "method": "Plane-wave PAW DFT in our DFT code. rev-vdW-DF2 made the structures and vibrations, from starts that learned potentials proposed, and r²SCAN+rVV10, optB88-vdW and RPBE are single points on those structures. optB88-vdW is close kin to rev-vdW-DF2, so their agreement shows little, and RPBE has no dispersion, so it binds large fragments too weakly. A star marks what is adsorbed. Each fragment is alone in its cell on a clean face, where a film that grows is crowded and rough. Energies are electronic, with no zero-point energy unless they say so. The slab is Ti24Si48, with its lowest 36 atoms held, in a cell of 1.11 nm² by 27.5 Å, with a dipole correction. Its k-mesh is 2×2 shifted for structures and 3×3 shifted for energies, which are extrapolated from a Gaussian smearing of 0.2 eV. Each energy had a search for lower electronic states. rev-vdW-DF2's also tested for a magnet, and the other methods have spin only where it found one. Wavenumbers are with the slab held still, so by the reduced mass the stretch of a bond to one of its atoms is too low, by up to about half where that atom is much the lighter. Reactants and products are each at their lowest found, and apart, from runs that aren't among those timed here. For a metal complex that any cycle doses, a whole silane, H2, O2, O3 and N2O, that is only among the forms in which it lands from the gas. Free molecules and solids were relaxed in rev-vdW-DF2 too, in cells and meshes of their own, and each method has one cutoff for them and the slab. Atoms count as bonded within 1.22 times the sum of their covalent radii plus 0.1 Å, and hollows of different stacking aren't told apart.", "search": "The learned potential PET-MAD began 18 scans and 40 guesses with the bonds half made, and refined the lowest, which it also tried at 24 other places. Another learned potential climbed from 32 copies of the lowest tops. DFT tried 4 of the lowest paths, and a lower one may exist. Moves between sites and conformers are taken to be faster than the step. One calculator jumped between all these structures, which is the likely cause of any warning on its trajectory's energy.", "known_errors": ["Against 15 barriers of small molecules on Ru, Rh, Ir and NiAl, derived from measurements (three are those of functionals that match molecular beams, one of them RPBE), the mean absolute error was 0.41 eV (46% of the mean size) in rev-vdW-DF2, 0.50 (55%) in r²SCAN+rVV10, 0.35 (39%) in optB88-vdW and 0.16 (18%) in RPBE. On average rev-vdW-DF2 put the 7 from the gas 0.56 eV (77%) too low, the 5 splittings on the surface 0.29 eV (31%) too low and the 3 recombinations 0.28 eV (22%) too high. In rev-vdW-DF2, 29 differences between them of over 0.2 eV (0.87 on average) were 58% off, and 86% had the right sign. So rev-vdW-DF2 missed our pass mark (0.2 eV and 25%, with differences under 50% off and 85% right in sign). RPBE met it. Trends between faces are barely tested. No measured case had a halogen, a precursor or a large ligand, or was on Mo or a silicide.", "A random 162 steps were searched again on PET-MAD alone, about three times as hard and from another seed. In rev-vdW-DF2 its top was over 0.1 eV lower (about 14% of a typical barrier) in 24, and that much higher in 11. Only 10 of the lower ones were converged saddles that lead to the products, and those were at most 0.5 eV lower.", "As a test of the program alone, VASP made r²SCAN+rVV10 single points on the same structures for 1099 steps of smaller fragments without spin. Its barriers differed from our DFT code's by a mean 0.004 eV (0.6% of their mean size), and by at most 0.03."], "outcome": "The top is a saddle that was converged on DFT's forces, with a negative curvature along its mode. DFT relaxations from its two sides gave the structures before and after it. Those could stop at 0.05 eV/Å, so either may be a shelf and no true minimum.", "top_above_the_reactants_eV": {"rev-vdW-DF2": 0.34, "r²SCAN+rVV10": 0.56, "optB88-vdW": 0.31, "RPBE": 0.31, "range": "0.25 eV, 66% of their mean size (0.25 eV without RPBE)"}, "top_above_the_free_molecule_eV": {"rev-vdW-DF2": -1.56, "r²SCAN+rVV10": -1.35, "optB88-vdW": -1.59, "RPBE": 0.12, "range": "1.71 eV, 148% of their mean size (0.24 eV without RPBE)", "signs": "differ, but only by RPBE's"}, "reaction_energy_eV": {"rev-vdW-DF2": -2.2, "r²SCAN+rVV10": -2.11, "optB88-vdW": -2.16, "RPBE": -2.03, "range": "0.17 eV, 8% of their mean size (0.09 eV without RPBE)", "signs": "agree"}, "rates": {"about": "By transition-state theory, at kT/h over the highest in free energy of the top and the two sides, with no tunnelling, diffusion or count of equivalent paths. Where two fragments meet, a constant is per site, and is to be multiplied by both coverages. The adsorbate's atoms vibrate harmonically on a rigid slab, with imaginary modes and those under 50 cm⁻¹ raised to that, which understates the entropy of what is loosely bound.", "°C": [200, 300, 400], "forward": {"rev-vdW-DF2_zero_point_change_to_the_top_eV": -0.02, "rev-vdW-DF2_prefactor_over_the_top_at_300_°C_per_s": "1.9e+13", "log10_rate_constant_per_s": {"rev-vdW-DF2": [9.8, 10.5, 11.0], "r²SCAN+rVV10": [7.4, 8.5, 9.3], "optB88-vdW": [10.1, 10.7, 11.1], "RPBE": [10.1, 10.7, 11.1], "range": [2.7, 2.2, 1.8], "range_without_RPBE": [2.7, 2.2, 1.8]}}, "backward": {"rev-vdW-DF2_zero_point_change_to_the_top_eV": -0.04, "rev-vdW-DF2_prefactor_over_the_top_at_300_°C_per_s": "4.4e+12", "log10_rate_constant_per_s": {"rev-vdW-DF2": [-13.9, -9.3, -6.0], "r²SCAN+rVV10": [-15.4, -10.5, -7.0], "optB88-vdW": [-13.3, -8.7, -5.6], "RPBE": [-11.9, -7.6, -4.6], "range": [3.5, 2.9, 2.4], "range_without_RPBE": [2.1, 1.8, 1.4]}}, "from_the_gas": {"about": "Of an ideal gas that is trapped at every collision, and then either leaves or takes this step, on 15 sites a nm².", "collisions_per_site_and_s_at_10_Pa": [5700.0, 5200.0, 4800.0], "log10_chance_per_collision": {"rev-vdW-DF2": [0.0, 0.0, 0.0], "r²SCAN+rVV10": [0.0, 0.0, 0.0], "optB88-vdW": [0.0, 0.0, 0.0], "RPBE": [-7.0, -6.6, -6.4], "range": [7.0, 6.6, 6.4], "range_without_RPBE": [0.0, 0.0, 0.0]}}}, "in_rev-vdW-DF2": {"apart": {"cyclo[CH(SiCl3)CHCHCHCH]*": "Cl to 1 Ti; C to 1 Si and 1 Ti; C to 1 Ti (×3)", "(Cp)*": "C to 1 Ti (×5)", "SiCl3*": "Cl to 1 Ti (×2); Si to 1 Si and 2 Ti"}, "along_the_path": {"before": {"eV_against_the_top_on_the_structures_mesh": -0.34, "parting_Si2–C5_Å": 1.88, "bonded": "Cl to 1 Ti; C to 1 Ti (×3); C to 1 Si and 1 Ti"}, "top": {"eV_against_the_top_on_the_structures_mesh": 0.0, "parting_Si2–C5_Å": 2.27, "bonded": "Cl to 1 Ti; C to 1 Ti (×5)"}, "after": {"eV_against_the_top_on_the_structures_mesh": -1.71, "parting_Si2–C5_Å": 5.95, "bonded": "Cl to 1 Ti (×3); C to 1 Ti (×5)"}}, "at_the_top": {"bonds_to_the_slab_Å": {"Cl3–Ti(s)": [2.46], "C5–Ti(s)": [2.6], "C7–Ti(s)": [2.34], "C9–Ti(s)": [2.35], "C11–Ti(s)": [2.4], "C13–Ti(s)": [2.45]}, "own_bonds_Å": {"Cl1–Si2": 2.1, "Si2–Cl3": 2.32, "Si2–Cl4": 2.1, "Si2–C5": 2.27, "C5–C7": 1.46, "C7–C9": 1.44, "C9–C11": 1.41, "C5–C13": 1.46, "C11–C13": 1.42}, "bader_charge_e": -0.93, "bader_charges_e": {"Cl1": -0.73, "Si2": 1.85, "Cl3": -0.69, "Cl4": -0.7, "C5": -0.2, "C7": -0.25, "C9": -0.15, "C11": -0.12, "C13": -0.17}, "work_function_eV": {"clean": 4.38, "with_it": 4.85}, "d_band_centre_of_the_bonded_atoms_when_clean_eV": 0.95, "largest_move_of_a_slab_atom_Å": 0.22, "wavenumbers_cm-1": "149i 26 45 58 65 89 93 115 159 168 183 189 223 278 290 304 455 481 537 583 766 774 783 818 835 875 957 968 1026 1045 1065 1105 1207 1266 1318 1373 1395 2822 2990 3119 3125 3144", "structure_Å": "Cl1 0.00 0.00 3.78; Si2 -1.18 1.74 3.79; Cl3 -2.97 1.06 2.49; Cl4 -2.09 1.80 5.69; C5 -0.27 3.03 2.15; H6 -1.05 2.52 1.54; C7 1.14 2.71 1.92; H8 1.55 1.69 1.96; C9 1.90 3.89 2.24; H10 2.98 3.94 2.38; C11 1.01 4.97 2.41; H12 1.27 6.00 2.64; C13 -0.32 4.48 2.26; H14 -1.22 5.05 2.49; Ti(s) -2.76 0.99 0.04; Ti(s) 0.89 4.20 0.14"}}, "notes": ["cyclo[CH(SiCl3)CHCHCHCH]* is taken as it lands from the gas, with no full bond from its Si to the slab. A form with one may be much lower, and may be the one in which it lands on another face."], "run_times": ["a search for a fragment's poses with the learned potential PET-MAD (86 atoms): 754 s on 16 vCPUs (AMD EPYC).", "a search for a step's saddles with the learned potential PET-MAD (86 atoms): 1,617 s on 16 vCPUs (Intel Xeon).", "rev-vdW-DF2 search for a saddle and its ends in our DFT code, with the learned potential PET-MAD choosing the steps, 2 runs (86 atoms): 523 to 1,054 s each on 16 vCPUs (AMD EPYC, Intel Xeon).", "rev-vdW-DF2 relaxation of a slab in our DFT code (72 atoms): 31 s on 16 vCPUs (AMD EPYC).", "rev-vdW-DF2 single point on a slab in our DFT code, with a search for lower electronic states, 3 runs (72 to 86 atoms): 82 to 1,055 s each on 16 vCPUs (Intel Xeon).", "r²SCAN+rVV10 single point on a slab in our DFT code, with a search for lower electronic states, 2 runs (72 to 86 atoms): 241 to 293 s each on 16 vCPUs (Intel Xeon).", "optB88-vdW single point on a slab in our DFT code, with a search for lower electronic states, 2 runs (72 to 86 atoms): 39 to 86 s each on 16 vCPUs (AMD EPYC, Intel Xeon).", "RPBE single point on a slab in our DFT code, with a search for lower electronic states, 2 runs (72 to 86 atoms): 40 to 78 s each on 16 vCPUs (AMD EPYC, Intel Xeon).", "searches for saddles and their ends with a learned potential, and not DFT (86 atoms): 28 s on one shared H100.", "rev-vdW-DF2 force constants of an adsorbate by finite differences in our DFT code, 3 runs (86 atoms): 383 to 828 s each on 16 vCPUs (AMD EPYC, Intel Xeon)."]}